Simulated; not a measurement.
{"formula": "ZnHfN2", "space_group": "P3m1", "property": "Seebeck coefficient against doping and temperature", "of": {"carriers": "holes"}, "method": {"name": "Boltzmann equation at a constant relaxation time, on HSE06's bands with spin–orbit coupling, as our own script fitted them to its levels and r²SCAN's", "program": "The DFT code and BoltzTraP2 26.3.1"}, "notes": ["BoltzTraP2 interpolated the bands from 604 k-points that symmetry leaves distinct, and misses further points near the edges by about 1 meV.", "Each mass is that of one parabolic band with as many holes and the same conductivity or Seebeck coefficient.", "The values without an axis are for grains of all orientations side by side.", "While one sign of carrier conducts, the coefficient depends on how the relaxation time changes with energy, and not on its length. The second set of values has scattering in proportion to the density of states, which in doped crystals missed measurements by more, nearly always falling short, and sometimes had the wrong sign.", "Doping only moves the Fermi level in the static crystal's bands, which is crude at 10²¹ per cm³. Phonon drag and polarons are left out, and whether the crystal can be so doped or so heated isn't calculated.", "The remaining notes are on the crystal's structure and ground state.", "The gap in r²SCAN is typically 20 to 30% too narrow, by our tests."], "caution": "Some of these results are doubtful; see the notes after them.", "values": {"net_doping_per_cm3": [1e+18, 1e+19, 1e+20, 1e+21], "seebeck_coefficient_microvolt_per_K": {"300 K": [438, 251, 122, 40], "600 K": [578, 382, 208, 92], "900 K": [664, 466, 280, 142]}, "seebeck_coefficient_with_scattering_by_density_of_states_microvolt_per_K": {"300 K": [354, 168, 53, -23], "600 K": [473, 279, 118, 3], "900 K": [549, 353, 171, 35]}, "seebeck_coefficient_by_axis_microvolt_per_K": {"a": {"300 K": [437, 250, 122, 33], "600 K": [575, 380, 206, 80], "900 K": [656, 459, 271, 129]}, "c": {"300 K": [449, 260, 121, 83], "600 K": [592, 398, 226, 148], "900 K": [708, 512, 328, 195]}}, "conductivity_over_relaxation_time_1e18_per_ohm_m_s": {"300 K": [0.051, 0.5, 4.3, 35], "600 K": [0.044, 0.43, 4.1, 33], "900 K": [0.039, 0.38, 3.7, 31]}, "conductivity_over_relaxation_time_by_axis_1e18_per_ohm_m_s": {"a": {"300 K": [0.068, 0.65, 5.6, 45], "600 K": [0.057, 0.57, 5.4, 40], "900 K": [0.049, 0.49, 4.7, 37]}, "c": {"300 K": [0.018, 0.18, 1.7, 16], "600 K": [0.017, 0.17, 1.6, 17], "900 K": [0.017, 0.17, 1.7, 18]}}, "fermi_level_below_the_valence_band_top_eV": {"300 K": [-0.06, 0.0, 0.1, 0.32], "600 K": [-0.2, -0.08, 0.06, 0.29], "900 K": [-0.37, -0.19, 0.0, 0.26]}, "conductivity_mass_in_electron_masses": {"300 K": [0.55, 0.57, 0.66, 0.8], "600 K": [0.64, 0.65, 0.68, 0.86], "900 K": [0.73, 0.73, 0.76, 0.92]}, "seebeck_mass_in_electron_masses": {"300 K": [0.65, 0.69, 0.99, 1.3], "600 K": [0.96, 0.98, 1.1, 1.6], "900 K": [1.2, 1.3, 1.3, 1.9]}, "highest_power_factor_over_relaxation_time_1e10_W_per_m_K2_s": {"300 K": 7.6, "600 K": 28, "900 K": 62}, "doping_at_that_power_factor_per_cm3": {"300 K": 2e+20, "600 K": 1e+21, "900 K": 1e+21}, "seebeck_coefficient_at_that_power_factor_microvolt_per_K": {"300 K": 87, "600 K": 92, "900 K": 142}, "with_a_coefficient_of_at_least_100_microvolt_per_K": {"highest_power_factor_over_relaxation_time_1e10_W_per_m_K2_s": {"300 K": 7.4, "600 K": 26}, "doping_at_that_power_factor_per_cm3": {"300 K": 2e+20, "600 K": 7e+20}, "seebeck_coefficient_at_that_power_factor_microvolt_per_K": {"300 K": 101, "600 K": 100}}, "gap_of_these_bands_eV": 3.3}, "structure": {"cell": {"a": 3.246, "c": 5.281}, "sites": [["Zn", "1a", 0, 0, 0], ["Hf", "1b", "1/3", "2/3", 0.4493], ["N", "1a", 0, 0, 0.6345], ["N", "1c", "2/3", "1/3", 0.1946]], "relaxed_in": "r²SCAN", "starting_structure": "a calculated one from the Materials Project"}, "ground_state": {"method": "r²SCAN", "program": "dft", "energy_above_hull_meV_per_atom": 0, "magnetic_order": "none"}, "notes_on_the_results": {"notes": ["The bands are r²SCAN's, corrected by a fit to HSE06's own levels at 72 k-points. Near the edges the fit misses a point that is left out of it by about 4 meV, on average.", "The bands have a gap of 3.30 eV, against a gap of 2.60 eV in r²SCAN with spin–orbit coupling.", "Within 0.3 eV of their top, the valence bands have maxima at Γ (one valley) and at Γ (one valley, 0.10 eV lower).", "The highest power factor is sought among the dopings of 10¹⁷ to 10²¹ per cm³ that give the coefficient the carriers' own sign, and leave the Fermi level within 0.5 eV of the gap. At 600 and 900 K it is still rising at one of those limits. At 300 and 600 K its coefficient is under 100 μV/K in size, so the carriers' own conduction of heat would leave a poor thermoelectric.", "The remaining notes are on the crystal's structure and ground state.", "Learned potentials relaxed some other structures of this formula and put them higher, and DFT didn't calculate them, so one may still be lower."], "on_the_method": {"known_error": "In our only tests with gaps over 1 eV in r²SCAN, on three oxides and TiCoSb, whose gaps reach 2.2 eV, it fell short of all 14 measured coefficients, typically by a third."}}, "run_times": {"this_property": ["r²SCAN+SOC single point with band energies, 8 runs (4 atoms, 240 k-points): from 10 s (bands at 24 k-points) to 50 s (bands at 130 k-points) on 4 vCPUs, summing to 3.0 min.", "Gaussian-process model of a hybrid's correction to the bands, 3 runs: 2 s each on 4 vCPUs, summing to 6 s.", "HSE06+SOC single point with band energies, 2 runs (4 atoms, 144 k-points, light settings): 63 s (bands at 20 k-points) and 64 s (bands at 28 k-points) on 16 vCPUs (AMD EPYC).", "BoltzTraP2, band interpolation and Boltzmann transport (4 atoms, 8 bands, 604 irreducible k-points): 17 s on 4 vCPUs (Intel Xeon).", "BoltzTraP2, band interpolation and search for valleys (4 atoms, 8 bands, 604 irreducible k-points): 15 s on 4 vCPUs (Intel Xeon).", "Together these used 48 vCPU-minutes."]}}